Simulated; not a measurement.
{"formula": "NaSr3TaO6", "space_group": "R-3c", "property": "orbital make-up of the electronic states", "method": {"name": "r²SCAN, with Löwdin's projections of the states", "program": "our DFT code", "known_error": "In our tests on 61 crystals, our DFT code and VASP agreed within 0.05 eV on a centre and 1 point on a share nine times in ten, but another choice of orbitals often changes a share by 10 to 60% of itself, and typically moves a centre by 0.1 eV, or by 0.3 for an early metal's d and 0.7 for a metal's p."}, "notes": ["Our DFT code projects the states on free atoms' orbitals, made orthogonal by Löwdin's method, and our own script averages over energy, so counts and shares are approximate.", "A shell's centre is the mean energy of the middle 80% of its filled states, over all its element's atoms, and its marks are the means around their 10% and 90% points. Its count includes its share of the bonds, so a formally empty shell has one too.", "What a shell has below the lowest energy that is counted, as in the 2s bands of N, O and F, is left out, so its count can be short.", "Energies are from the valence-band top, and states are counted down to −12 eV. A shell may have gaps between its marks, so its centre is a mean and needn't be a level. Weight in a distant band can pull a mark far out, and the centre too.", "The shares of the highest filled and the lowest empty state are means over any states that are degenerate with them. Those within 0.3 eV can differ, since a flatter band nearby can outweigh that state.", "The rest of the states lies in shells that aren't named, such as most elements' outer s, or in no orbital, as between the atoms. Most metals' empty p shells aren't projected on, so their neighbours' counts and shares take in part of that weight.", "The empty d shell of Sr is projected on for the shares, and not for the counts.", "The d shell of Sr is wide enough to take in part of the neighbours' states, so its weight in the filled states can be too high.", "These states are calculated without spin–orbit coupling, which would split Ta 5d.", "The remaining notes are on the crystal's structure and ground state.", "In a wide-gap oxide of Ti, V, Nb, Ta, Mo or W, the gap in r²SCAN is typically 0 to 15% below the measured edge of absorption, by our tests."], "structure": {"cell": {"a": 9.789, "c": 11.582}, "sites": [["Na", "6a", 0, 0, 0.25], ["Sr", "18e", 0.3509, 0, 0.25], ["Ta", "6b", 0, 0, 0], ["O", "36f", 0.0257, 0.1789, 0.4006]], "relaxed_in": "r²SCAN", "starting_structure": "a calculated one from the Materials Project"}, "values": {"filled_shells": {"Ta 5d": {"electrons_per_atom": 2.4, "centre_eV": -3.02, "lower_mark_eV": -3.4, "upper_mark_eV": -2.6}, "O 2p": {"electrons_per_atom": 5.2, "centre_eV": -1.48, "lower_mark_eV": -3.2, "upper_mark_eV": -0.3}}, "shares_within_0.3_eV_of_the_valence_band_top_percent": {"O 2p": 95, "Sr 4d": 3, "the rest": 2}, "shares_within_0.3_eV_of_the_conduction_band_bottom_percent": {"Ta 5d": 47, "Sr 4d": 35, "O 2p": 12, "the rest": 6}, "shares_of_the_highest_filled_state_percent": {"O 2p": 97, "Sr 4d": 1, "the rest": 2}, "shares_of_the_lowest_empty_state_percent": {"Sr 4d": 43, "Ta 5d": 42, "O 2p": 9, "the rest": 6}}, "ground_state": {"method": "r²SCAN", "program": "our DFT code", "energy_above_hull_meV_per_atom": 0, "magnetic_order": "none"}, "run_times": {"this_property": ["Our DFT code, r²SCAN single point with density of states, 2 runs (22 atoms, 4×4×4 k-mesh, 8×8×8 k-mesh for the density of states): 21 s each on 16 vCPUs (AMD EPYC).", "Of these, the runs added for the analysis of the shells (methods run: r²SCAN) used 5.6 vCPU-minutes.", "Of these, the runs added for the analysis of the band edges (methods run: r²SCAN) used 5.6 vCPU-minutes.", "A calculation may also rest on runs that weren't added for it."]}}